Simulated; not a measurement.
{"formula": "C20H15NO3", "space_group": "P-1", "property": "refractive index and optical absorption", "method": {"name": "r²SCAN+rVV10 by independent particles, moved to HSE06's gap, without excitons, local fields, phonons or spin–orbit coupling", "program": "dft", "known_error": "In our tests on three crystals of molecules or rare-gas atoms the refractive index was 6 to 9% too high, partly because their relaxed cells are denser than the measured ones."}, "notes": ["Local fields, which are strong in a molecule or a molecular ion, would lower the index most along its bonds, and can halve the birefringence, though they hardly changed a carbonate's.", "The onsets rest on HSE06's gap, which is too narrow in such crystals, and leave out excitons, which lower a real edge and so take back much of that error, or reverse it. In our two tests, that gap lay 0.3 and 0.4 eV above the measured edge of absorption.", "Coordinates of k are in the reciprocal axes of the conventional cell.", "The remaining notes are on the crystal's structure and ground state.", "In a crystal of molecules, the gap in r²SCAN+rVV10 was typically 35 to 45% narrower than by G₀W₀ in our tests."], "structure": {"cell": {"a": 6.837, "b": 9.074, "c": 12.739, "alpha": 73.58, "beta": 76.69, "gamma": 78.61}, "sites": [["C", "2i", 0.0408, 0.1793, 0.3244], ["C", "2i", 0.0373, 0.7443, 0.501], ["C", "2i", 0.0858, 0.8165, 0.5732], ["C", "2i", 0.1402, 0.3228, 0.4674], ["C", "2i", 0.1869, 0.4764, 0.8339], ["C", "2i", 0.2196, 0.2461, 0.2935], ["C", "2i", 0.1903, 0.4152, 0.7426], ["C", "2i", 0.2015, 0.381, 0.9371], ["C", "2i", 0.2075, 0.2585, 0.7566], ["C", "2i", 0.2207, 0.2179, 0.9545], ["C", "2i", 0.2232, 0.1556, 0.8623], ["C", "2i", 0.2441, -0.005, 0.8804], ["C", "2i", 0.2582, 0.9715, 0.0732], ["C", "2i", 0.2683, 0.3175, 0.3665], ["C", "2i", 0.2611, 0.8995, 0.9857], ["C", "2i", 0.2804, 0.8755, 0.1802], ["C", "2i", 0.2702, 0.893, 0.5429], ["C", "2i", 0.2847, 0.7352, 0.0091], ["C", "2i", 0.3009, 0.7177, 0.1992], ["C", "2i", 0.3034, 0.6462, 0.1134], ["H", "2i", 0.0002, 0.1223, 0.27], ["H", "2i", 0.1352, 0.743, 0.4214], ["H", "2i", 0.1798, 0.3799, 0.5221], ["H", "2i", 0.1713, 0.6012, 0.8208], ["H", "2i", 0.1761, 0.4947, 0.6624], ["H", "2i", 0.1987, 0.4271, 1.0073], ["H", "2i", 0.2087, 0.2087, 0.6884], ["H", "2i", 0.251, 0.9445, 0.8116], ["H", "2i", 0.2837, 0.929, 0.2458], ["H", "2i", 0.2919, 0.6827, 0.9415], ["H", "2i", 0.3194, 0.6451, 0.2809], ["H", "2i", 0.2956, 0.1973, 0.1472], ["H", "2i", 0.3235, 0.5206, 0.131], ["H", "2i", 0.4086, 0.3675, 0.3421], ["H", "2i", 0.4989, 0.9473, 0.4286], ["O", "2i", 0.3148, 0.9576, 0.6057], ["O", "2i", 0.3486, 0.2448, 0.1972], ["O", "2i", 0.3816, 0.8865, 0.4448], ["N", "2i", 0.2385, 0.1264, 0.0561]], "relaxed_in": "r²SCAN+rVV10", "starting_structure": "a measured one from the Crystallography Open Database"}, "values": {"refractive_index_at_long_wavelengths": 1.92, "electronic_permittivity": 3.69, "refractive_index_at_589_nm": 2.05, "refractive_index_at_589_nm_by_polarisation": {"nearly perpendicular to the bc plane": 1.73, "at 25° from c": 2.11, "at 41° from b": 2.27}, "birefringence_at_long_wavelengths": 0.425, "birefringence_at_589_nm": 0.548, "abbe_number": 6.7, "onset_of_direct_absorption_at_1_per_μm_eV": 2.8, "onset_above_band_gap_eV": 0.06, "onset_of_direct_absorption_at_10_per_μm_eV": 2.83, "direct_absorption_at_589_nm_per_μm": 0, "efficiency_of_an_ideal_solar_cell_0.5_μm_thick_by_direct_absorption_percent": 6.6}, "ground_state": {"method": "r²SCAN+rVV10", "program": "dft", "energy_above_hull_meV_per_atom": 175, "magnetic_order": "none"}, "notes_on_the_results": {"notes": ["Every transition is moved up by 0.61 eV, which makes the least direct gap 2.80 eV, as in HSE06. The band gap in HSE06 is 2.74 eV, and without phonons nothing is absorbed between the two.", "The transition across r²SCAN+rVV10's least direct gap, at a point near k = (−0.29, 0.36, 0.16), is weak: its Kane energy 2|p|²/m is 0.20 eV, as a mean over polarisations. The first transition at that point whose mean Kane energy is 1 eV or more lies 1.28 eV higher. But absorption is strong just above that gap, so the transition across the least direct gap doesn't describe the edge.", "Some polarisation reaches 1 per μm at 2.80 eV, and at 3.16 eV all of them do, a spread of 0.36 eV. The first polarisation lies at 18° from c and the last nearly perpendicular to the bc plane, 80° apart.", "Up to 10 eV, the mean ε₂, smoothed by 0.1 eV, has 7 peaks, of which the lowest in energy and the most prominent are 1.4 at 3.1 eV, 5.9 at 4.1 eV, 6.4 at 4.6 eV and 3.6 at 6.5 eV.", "Sunlight (AM1.5G) offers 3.6 mA/cm² above the band gap of 2.74 eV, of which a film 500 nm thick on a mirror, with no reflection at its front, absorbs 2.9 by direct transitions. With only the radiative loss of a perfect absorber with that gap, a film's efficiency would be 6.6%.", "The remaining notes are on the crystal's structure and ground state.", "Its volume ends 7% smaller than in the measured structure from which it began. The calculation leaves out thermal and zero-point expansion."]}, "run_times": {"this_property": ["HSE06 single point with band energies (78 atoms, 12 k-points, bands at 8 k-points): 92 s on 32 vCPUs (Intel Xeon).", "r²SCAN+rVV10 single point with independent-particle optics (78 atoms, 24 k-points, 299 bands, k·p interpolation between the k-points): 68 s on 16 vCPUs (Intel Xeon).", "r²SCAN+rVV10 single point with independent-particle optics (78 atoms, 24 k-points, 1 k-point for the optics, 100 empty bands): 70 s on 16 vCPUs (Intel Xeon).", "Together these used 86 vCPU-minutes."]}}